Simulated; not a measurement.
{"formula": "LuBiO3", "space_group": "R3c", "property": "lattice thermal conductivity", "of": {"temperature_K": 300}, "method": {"name": "the phonons' Boltzmann equation with three-phonon, four-phonon and isotope scattering, and wave-like tunnelling between branches, on forces from r²SCAN", "program": "The DFT code, phono3py 4.13 and FourPhonon 1.3, with our own scripts for the force constants", "known_error": "In our test of r²SCAN near 300 K on 7 crystals with such strongly damped phonons, it was typically a factor of 1.4 from the measured value, and mostly too low."}, "notes": ["The crystal is taken as perfectly ordered, and any mixing of its elements on one kind of site, as in a solid solution, would usually lower the conductivity, and greatly if their masses differ widely.", "The conductivity is a mean over directions, for the perfect lattice as it is at 0 K, whether or not that survives to this temperature.", "The force constants were fitted to the forces in 142 randomly displaced supercells, with Born charges found by perturbation theory with r²SCAN.", "The strongest bonds set the cubic forces' share, which says little of a loosely held atom.", "The carriers' medians are weighted by the heat that each mode carries, and that of the free path needn't be the product of the other two. These medians follow whichever modes still carry the heat, so more scattering can raise them.", "Branches are counted from the lowest at each wavevector.", "The phonons' mesh has 729 wavevectors, and a listed mode's share of the heat is that of all its equivalent wavevectors together. The modes nearest Γ also stand for the longer waves that the mesh misses, so their shares, and those of the lowest frequencies, depend on the mesh.", "Tunnelling between branches is in the conductivity, and is left out of the shares of the heat and of the medians.", "The grains' walls are taken to scatter every phonon. The values by axis within one grain have the bulk crystal's tunnelling.", "Wavevectors q are in the reciprocal axes of the conventional cell.", "The vibrations are calculated without spin–orbit coupling, which can shift them with such heavy atoms.", "The remaining notes are on the crystal's structure and ground state.", "With spin–orbit coupling a gap in r²SCAN is usually too narrow, so it needn't be nearer the real one than the gap without."], "caution": "Some of these results are doubtful; see the notes after them.", "structure": {"cell": {"a": 5.955, "c": 14.895}, "sites": [["Lu", "6a", 0, 0, 0], ["Bi", "6a", 0, 0, 0.2121], ["O", "18b", 0.0369, 0.4258, 0.2755]], "relaxed_in": "r²SCAN", "starting_structure": "a calculated one from the Materials Project"}, "values": {"conductivity_W_per_m_K": 3.5, "conductivity_by_axis_W_per_m_K": {"a": 3.5, "b": 3.5, "c": 3.5}, "isotopically_pure_conductivity_W_per_m_K": 3.5, "conductivity_in_100_nm_grains_W_per_m_K": 2.5, "conductivity_by_axis_within_one_100_nm_grain_W_per_m_K": {"a": 2.5, "b": 2.5, "c": 2.3}, "frequency_below_which_heat_is_carried_in_100_nm_grains_cm-1": {"50%": 49, "90%": 162}, "percent_of_heat_by_the_lowest_three_branches_in_100_nm_grains": 65, "lattice_thermal_diffusivity_mm2_per_s": 1.5, "isochoric_heat_capacity_MJ_per_m3_K": 2.29, "heat_carriers": {"median_free_path_nm": 33, "median_speed_km_per_s": 2.0, "median_lifetime_ps": 16, "percent_of_heat_capacity_that_carries_half_the_heat": 0.89}, "frequency_below_which_heat_is_carried_cm-1": {"50%": 40, "90%": 137}, "percent_of_heat_by_frequency_cm-1": {"0 to 25": 24, "25 to 50": 39, "50 to 75": 14, "75 to 100": 6, "100 to 125": 4, "125 to 150": 4, "150 to 175": 2, "175 to 200": 1, "200 to 225": 1, "over 225": 4}, "percent_of_heat_by_branch": {"1": 21, "2": 32, "3": 23, "4": 2, "5": 3, "6": 3, "7 to 30": 16}, "modes_that_carry_the_most_heat": [{"branch": 2, "at": "q = (1/9, 0, 1/3)", "equivalent_wavevectors": 6, "frequency_cm-1": 22, "speed_km_per_s": 2.0, "lifetime_ps": 91, "percent_of_heat": 4.4}, {"branch": 3, "at": "q = (1/9, 0, 0)", "equivalent_wavevectors": 6, "frequency_cm-1": 27, "speed_km_per_s": 3.9, "lifetime_ps": 23, "percent_of_heat": 4.4}, {"branch": 2, "at": "q = (1/9, 0, 0)", "equivalent_wavevectors": 6, "frequency_cm-1": 16, "speed_km_per_s": 2.1, "lifetime_ps": 78, "percent_of_heat": 4.3}, {"branch": 3, "at": "q = (0, 0, 1/3)", "equivalent_wavevectors": 2, "frequency_cm-1": 25, "speed_km_per_s": 3.2, "lifetime_ps": 84, "percent_of_heat": 4.2}, {"branch": 1, "at": "q = (0, 1/9, 1/3)", "equivalent_wavevectors": 6, "frequency_cm-1": 22, "speed_km_per_s": 2.1, "lifetime_ps": 72, "percent_of_heat": 3.7}, {"branch": 2, "at": "q = (0, 1/9, 1/3)", "equivalent_wavevectors": 6, "frequency_cm-1": 22, "speed_km_per_s": 2.1, "lifetime_ps": 67, "percent_of_heat": 3.5}, {"branch": 3, "at": "q = (0, 1/9, 1/3)", "equivalent_wavevectors": 6, "frequency_cm-1": 41, "speed_km_per_s": 3.8, "lifetime_ps": 19, "percent_of_heat": 3.2}, {"branch": 1, "at": "q = (1/9, 0, 0)", "equivalent_wavevectors": 6, "frequency_cm-1": 15, "speed_km_per_s": 2.0, "lifetime_ps": 56, "percent_of_heat": 2.8}], "heat_capacity_weighted_anharmonic_linewidth_percent_of_frequency": 4.1, "cubic_forces_at_classical_thermal_displacements_percent_of_harmonic": 16, "four_phonon_percent_of_heat_carrying_phonons_scattering": 14, "tunnelling_percent_of_conductivity": 11}, "ground_state": {"method": "r²SCAN", "program": "dft", "energy_above_hull_meV_per_atom": 42, "magnetic_order": "none"}, "notes_on_the_results": {"notes": ["The conductivity would be 14% higher without four-phonon scattering, and 1% lower in the relaxation-time approximation.", "Our own correction for the longest sound waves, which phono3py's mesh samples poorly, gives 13% of the conductivity.", "Tunnelling isn't calculated again for the mean values without four-phonon scattering, with one isotope of each element and in grains, but is held at 0.37 W/(m K).", "By the fitted force constants, the lowest optical mode at Γ is 73 cm⁻¹, moving the atoms mostly perpendicular to c, with 79% of its kinetic energy on Bi and 17% on Lu; and the lowest mode of the waves that double the cell, at q = (1/2, 0, 1/2), is 46 cm⁻¹, with 59% of its kinetic energy on Bi, 28% on Lu and 13% on O.", "At 300 K its phonons are strongly damped. Heat then also shifts their frequencies, which is left out, and can change the value by a third or more.", "A separate calculation of its harmonic spectrum, by frozen waves, found no imaginary mode at its own wavevectors.", "The remaining notes are on the crystal's structure and ground state.", "Another structure of this formula, one built by analogy in space group C2/c, lies 11 meV per atom below the crystal.", "Without spin–orbit coupling, a wide gap in r²SCAN of an oxide of Bi is typically within about 10% of the measured edge of absorption."]}, "run_times": {"this_property": ["Drawing of randomly displaced supercells: 2 s on 4 vCPUs (AMD EPYC).", "r²SCAN single point, 134 runs: from 6 s (30 atoms, 4 k-points) to 1.8 min (50 atoms, 4 k-points) on 4 vCPUs, summing to 45 min.", "r²SCAN single point, 12 runs (50 atoms, 2×2×2 k-mesh): 8 to 31 s each on 16 vCPUs, summing to 3.1 min.", "r²SCAN DFPT permittivity and Born charges with their ground state (10 atoms, 4×4×4 k-mesh, further k-points of its own for the field's response): 24 s on 4 vCPUs (AMD EPYC).", "phono3py and FourPhonon, phonon Boltzmann transport with three-phonon scattering and randomly sampled four-phonon processes, after a fit of force constants to given forces (10 atoms, 729 three-phonon q-points): 3.1 min on 16 vCPUs (AMD EPYC).", "Together these used 4.7 vCPU-hours."]}}